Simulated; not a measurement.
{"formula": "SrIn4", "space_group": "I4/mmm", "property": "Seebeck coefficient against doping and temperature", "of": {"carriers": "electrons"}, "method": {"name": "Boltzmann equation at a constant relaxation time, on HSE06's bands with spin–orbit coupling, as our own script fitted them to its levels and r²SCAN's", "program": "The DFT code and BoltzTraP2 26.3.1", "known_error": "In our tests on five undoped semimetals at 300 K, it had the wrong sign in two, and missed the measured coefficients by 8 to 79 μV/K, while it gave another, Fe₂VAl, a false gap of about 1 eV. In later tests with the DFT code on ScAs and WSi₂, whose bands overlap by over 1 eV, it had the right signs, and missed their small coefficients by up to 7 μV/K. Our only test on a doped crystal whose bands overlap by over 0.1 eV in r²SCAN was Cu₃SbSe₄, which is really a semiconductor, and there it missed measured coefficients by up to 370 μV/K."}, "notes": ["Each mass is that of one parabolic band with as many electrons and the same conductivity or Seebeck coefficient. Those are of the electrons alone, and count the undoped crystal's own among them.", "The values without an axis are for grains of all orientations side by side.", "While one sign of carrier conducts, the coefficient depends on how the relaxation time changes with energy, and not on its length. The second set of values has scattering in proportion to the density of states, which in doped crystals missed measurements by more, nearly always falling short, and sometimes had the wrong sign. Among undoped semimetals it had the measured sign in CoSi, NbP, NbAs, TaAs and ScAs, but on r²SCAN's bands not in Fe₂VAl.", "Doping only moves the Fermi level in the static crystal's bands, which is crude at 10²¹ per cm³. Phonon drag and polarons are left out, and whether the crystal can be so doped or so heated isn't calculated."], "caution": "Some of these results are doubtful; see the notes after them.", "structure": {"cell": {"a": 4.905, "c": 12.128}, "sites": [["Sr", "2a", 0, 0, 0], ["In", "4d", 0, 0.5, 0.25], ["In", "4e", 0, 0, 0.3856]], "relaxed_in": "r²SCAN", "starting_structure": "a calculated one from the Materials Project"}, "values": {"seebeck_coefficient_microvolt_per_K": null}, "ground_state": {"method": "r²SCAN", "program": "dft", "energy_above_hull_meV_per_atom": 0, "magnetic_order": "none"}, "notes_on_the_results": {"notes": ["The interpolation misses further points by about 28 meV, which is more than our check allows. So the figures are only a guide, and aren't counted as this crystal's values.", "The bands are r²SCAN's, corrected by a fit to HSE06's own levels at 66 k-points. Near the edges the fit misses a point that is left out of it by about 19 meV, on average.", "The bands have an overlap of 1.18 eV, against an overlap of 1.13 eV in r²SCAN with spin–orbit coupling. A narrow gap or an overlap can change much with the method, and these results with it.", "Within 0.3 eV of their bottom, the conduction bands have minima at a point near k = (0.11, 0.11, 0) (4 valleys) and at a point near k = (0.27, 0, 0.01) (4 valleys, 0.26 eV higher). Here k is in the reciprocal axes of the conventional cell. Valleys with a barrier of under 15 meV between them count as one.", "BoltzTraP2 interpolated the bands from 707 k-points that symmetry leaves distinct, and misses further points in and around the overlap by about 28 meV.", "If the real crystal has a gap, even HSE06 may leave it too narrow or closed, since the structure was relaxed without one, which can move the bonds that set it.", "The undoped crystal's own electrons and holes change the coefficient by 10 μV/K or more up to 10²⁰ per cm³ at 300 K, up to 10²¹ at 600 K and up to 10²¹ at 900 K, and the second set's often at heavier doping and lower temperature too. Those values, of which some even have their sign reversed, hang on the overlap, and on giving electrons and holes the same relaxation time.", "The undoped values hang on the overlap, and the coefficient above all on the assumption that electrons and holes have the same relaxation time.", "The highest power factor is sought among the dopings of 10¹⁷ to 10²¹ per cm³ that give the coefficient the carriers' own sign, and leave the Fermi level within 0.5 eV of the overlap. At 300, 600 and 900 K it is still rising at one of those limits. At 300, 600 and 900 K its coefficient is under 100 μV/K in size, so the carriers' own conduction of heat would leave a poor thermoelectric."]}, "run_times": {"this_property": ["r²SCAN+SOC single point with band energies, 9 runs (5 atoms, 400 k-points): from 7 s (bands at 4 k-points) to 22 s (bands at 184 k-points) on 16 vCPUs (AMD EPYC), summing to 2.1 min.", "Gaussian-process model of a hybrid's correction to the bands, 5 runs: 2 s each on 4 vCPUs (Intel Xeon), summing to 10 s.", "HSE06+SOC single point with band energies, 4 runs (5 atoms, 75 k-points, light settings): from 4.2 min (bands at 12 k-points) to 6.7 min (bands at 18 k-points) on 16 vCPUs (AMD EPYC), summing to 21 min.", "BoltzTraP2, band interpolation and Boltzmann transport (5 atoms, 6 bands, 707 irreducible k-points): 19 s on 4 vCPUs (Intel Xeon).", "BoltzTraP2, band interpolation and search for valleys (5 atoms, 6 bands, 707 irreducible k-points): 16 s on 4 vCPUs (Intel Xeon).", "Together these used 6.1 vCPU-hours."]}}